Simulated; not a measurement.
{"formula": "K3Fe2Se4", "space_group": "Pnma", "property": "orbital make-up of the electronic states", "method": {"name": "r²SCAN+rVV10, with Löwdin's projections of the states", "program": "our DFT code", "known_error": "In our tests on 61 crystals, our DFT code and VASP agreed within 0.05 eV on a centre and 1 point on a share nine times in ten, but another choice of orbitals often changes a share by 10 to 60% of itself, and typically moves a centre by 0.1 eV, or by 0.3 for an early metal's d and 0.7 for a metal's p."}, "notes": ["Our DFT code projects the states on free atoms' orbitals, made orthogonal by Löwdin's method, and our own script averages over energy, so counts and shares are approximate.", "A shell's centre is the mean energy of the middle 80% of its filled states, over all its element's atoms, and its marks are the means around their 10% and 90% points. Its count includes its share of the bonds, so a formally empty shell has one too.", "Energies are from the valence-band top, and states are counted down to −12 eV, or −17 for K 3p and Se 4p. A shell may have gaps between its marks, so its centre is a mean and needn't be a level. Weight in a distant band can pull a mark far out, and the centre too.", "The shares of the highest filled and the lowest empty state are means over any states that are degenerate with them. Those within 0.3 eV can differ, since a flatter band nearby can outweigh that state.", "The rest of the states lies in shells that aren't named, such as most elements' outer s, or in no orbital, as between the atoms. Most metals' empty p shells aren't projected on, so their neighbours' counts and shares take in part of that weight.", "These states are calculated without spin–orbit coupling, which would split Se 4p.", "The remaining notes are on the crystal's structure and ground state.", "Without a U, the gap in r²SCAN+rVV10 of a compound with moments on an open d shell can be several times too narrow.", "r²SCAN+rVV10 can choose the wrong magnetic order, or give one to a crystal that really has none."], "structure": {"cell": {"a": 7.434, "b": 11.078, "c": 11.983}, "sites": [["K", "4c", 0.0848, 0.25, 0.2359], ["K", "8d", 0.0703, 0.0703, 0.8654], ["Fe", "8d", 0.0468, 0.1296, 0.5295], ["Se", "4c", 0.3037, 0.25, 0.4654], ["Se", "4c", 0.4025, 0.25, 0.8291], ["Se", "8d", 0.1573, 0.557, 0.6121]], "relaxed_in": "r²SCAN+rVV10", "starting_structure": "a measured one from the Crystallography Open Database"}, "values": {"filled_shells": {"K 3p": {"electrons_per_atom": 6.0, "centre_eV": -13.74, "lower_mark_eV": -13.9, "upper_mark_eV": -13.5}, "Fe 3d": {"electrons_per_atom": 6.3, "centre_eV": -3.33, "lower_mark_eV": -4.5, "upper_mark_eV": -0.6}, "Se 4p": {"electrons_per_atom": 5.1, "centre_eV": -2.11, "lower_mark_eV": -4.1, "upper_mark_eV": -0.6}}, "shares_within_0.3_eV_of_the_valence_band_top_percent": {"Se 4p": 49, "Fe 3d": 46, "the rest": 5}, "shares_within_0.3_eV_of_the_conduction_band_bottom_percent": {"Fe 3d": 75, "Se 4p": 18, "the rest": 7}, "shares_of_the_highest_filled_state_percent": {"Fe 3d": 63, "Se 4p": 33, "the rest": 5}, "shares_of_the_lowest_empty_state_percent": {"Fe 3d": 72, "Se 4p": 19, "the rest": 9}}, "ground_state": {"method": "r²SCAN+rVV10", "program": "our DFT code", "energy_above_hull_meV_per_atom": 0, "magnetic_order": "antiferromagnetic"}, "notes_on_the_results": {"notes": ["The highest energy at which K 3p holds most of the states is −13.52 eV, and the next band begins 0.55 eV above that."]}, "run_times": {"this_property": ["Our DFT code, r²SCAN+rVV10 single point with density of states (36 atoms, 36 k-points, 200-point k-mesh for the density of states, spin-polarised): 15 min on 16 vCPUs (AMD EPYC)."]}}